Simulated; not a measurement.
{"formula": "ErMoO4F", "space_group": "P2_1/c", "property": "orbital make-up of the electronic states", "method": {"name": "r²SCAN, with Löwdin's projections of the states", "program": "our DFT code", "known_error": "In our tests on 61 crystals, our DFT code and VASP agreed within 0.05 eV on a centre and 1 point on a share nine times in ten, but another choice of orbitals often changes a share by 10 to 60% of itself, and typically moves a centre by 0.1 eV, or by 0.3 for an early metal's d and 0.7 for a metal's p."}, "notes": ["Our DFT code projects the states on free atoms' orbitals, made orthogonal by Löwdin's method, and our own script averages over energy, so counts and shares are approximate.", "A shell's centre is the mean energy of the middle 80% of its filled states, over all its element's atoms, and its marks are the means around their 10% and 90% points. Its count includes its share of the bonds, so a formally empty shell has one too.", "What a shell has below the lowest energy that is counted, as in the 2s bands of N, O and F, is left out, so its count can be short.", "Energies are from the valence-band top, and states are counted down to −12 eV. A shell may have gaps between its marks, so its centre is a mean and needn't be a level. Weight in a distant band can pull a mark far out, and the centre too.", "The shares of the highest filled and the lowest empty state are means over any states that are degenerate with them. Those within 0.3 eV can differ, since a flatter band nearby can outweigh that state.", "The rest of the states lies in shells that aren't named, such as most elements' outer s, or in no orbital, as between the atoms. Most metals' empty p shells aren't projected on, so their neighbours' counts and shares take in part of that weight.", "The d shell of Er is wide enough to take in part of the neighbours' states, so its weight in the filled states can be too high.", "The remaining notes are on the crystal's structure and ground state.", "Er is calculated as trivalent, with its 4f electrons held in the core, so their moment and levels are left out. Its PAW file is pslibrary's, regenerated with an added f projector that was set by agreement with VASP.", "The gap in r²SCAN is usually too narrow, but the 4f levels that are left out, above all Pr's and Tb's, can really lie inside a wide gap, and make the real one narrower still."], "structure": {"cell": {"a": 5.161, "b": 12.183, "c": 6.587, "beta": 113.22}, "sites": [["Er", "4e", 0.1388, 0.0506, 0.3006], ["Mo", "4e", 0.4221, 0.1437, 0.871], ["O", "4e", 0.1905, 0.0651, 0.9625], ["O", "4e", 0.2602, 0.6536, 0.4039], ["O", "4e", 0.3081, 0.2219, 0.2945], ["O", "4e", 0.4976, 0.069, 0.6628], ["F", "4e", 0.0427, 0.5984, 0.9623]], "relaxed_in": "r²SCAN", "starting_structure": "a calculated one from the Materials Project"}, "values": {"filled_shells": {"Er 5d": {"electrons_per_atom": 1.1, "centre_eV": -3.04, "lower_mark_eV": -4.4, "upper_mark_eV": -1.0}, "Mo 4d": {"electrons_per_atom": 3.4, "centre_eV": -3.69, "lower_mark_eV": -4.5, "upper_mark_eV": -2.4}, "O 2p": {"electrons_per_atom": 4.7, "centre_eV": -1.96, "lower_mark_eV": -4.2, "upper_mark_eV": -0.4}, "F 2p": {"electrons_per_atom": 5.6, "centre_eV": -2.49, "lower_mark_eV": -3.9, "upper_mark_eV": -1.1}}, "shares_within_0.3_eV_of_the_valence_band_top_percent": {"O 2p": 95, "F 2p": 2, "Mo 4d": 1, "Er 5d": 1, "the rest": 2}, "shares_within_0.3_eV_of_the_conduction_band_bottom_percent": {"Mo 4d": 56, "O 2p": 30, "Er 5d": 8, "the rest": 4}, "shares_of_the_highest_filled_state_percent": {"O 2p": 97, "Mo 4d": 1, "the rest": 2}, "shares_of_the_lowest_empty_state_percent": {"Mo 4d": 57, "O 2p": 25, "Er 5d": 13, "the rest": 4}}, "ground_state": {"method": "r²SCAN", "program": "our DFT code", "energy_above_hull_meV_per_atom": 0, "magnetic_order_without_4f_moments": "none"}, "run_times": {"this_property": ["Our DFT code, r²SCAN single point with density of states (28 atoms, 72 k-points, 540-point k-mesh for the density of states): 88 s on 16 vCPUs (AMD EPYC)."]}}